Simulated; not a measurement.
{"series": "Guests put into the same voids of amorphous Ta₃₆Si₁₄N₅₀, in which only the guest changes", "guest": "Ga", "host": "amorphous Ta₃₆Si₁₄N₅₀", "what": "One extra Ga atom, put in turn into each cell's roomiest void and the roomiest that lies 4.5 Å or more from that, and the lowest way that was found out of the place in which it comes to rest. That can be the site of a host atom, which it has pushed away. These are single hops, often uphill or with neighbours moving too, and not a path across the film.", "method": "Plane-wave PAW DFT in our DFT code, in neutral cells at the host's own lattice, with a Gaussian smearing of 0.1 eV and no vibrational terms. r²SCAN relaxed the atoms to about 0.025 eV/Å, and ran climbing-image elastic bands to 0.06, at the one k-point (¼, ¼, ¼) and without the program's default test that a top has only one unstable direction. Its energies are single points with a search for lower electronic states, on a shifted 2×2×2 mesh, with a smooth cutoff centred on 510 eV, and are extrapolated to no smearing. PBEsol and RPBE have the same structures, scaled to the host's volume in that functional, with no relaxation or search of their own, so a very low barrier can come out negative. They start from r²SCAN's state, or for a foreign guest from V to Ni afresh, with a moment on it.", "search": "The learned potential PET-MAD-S 1.6 let the guest fall, up to six times, to any lower state that it found within 2 Å or behind a barrier under 0.3 eV. It then pulled it in up to 16 directions until it rested in a well 2 Å or more away, and relaxed up to six of those paths. r²SCAN ran up to four of the lowest. From r²SCAN's start, another learned potential then made bands to up to 32 points around the guest, and r²SCAN ran up to three of the lowest. Where r²SCAN met a lower start, both searches proposed again from there, for up to six rounds in all. r²SCAN's lowest band from the last start that moves the guest 1.8 Å or more is given, with any that ends in a well preferred. In 1 of the voids a like guest's result pointed to a much lower path or site, so its path, or its whole structure with this guest in its place, was tried too, with more rounds from any lower start. ", "definitions": "The solution energy is the cell's with the guest, less the host's and that of an atom of the guest's element. Where the host relaxed to a lower state once the guest was taken out, that state is the reference (host_settled_by_eV). The barrier is the path's top over its start, and the top over the element is the sum of those two. Any settling of the glass along the path counts in its top and end. An element's reference is its crystal, relaxed in each functional: orthorhombic (α) Ga. A rate is (kT/h) exp(−barrier/kT), with that prefactor assumed, for a guest that is already at the start. It ignores the hop back, and so is no rate of diffusion. Neighbours lie within 0.45 Å of the sum of the two covalent radii. Charges and volumes are Bader's, and are null where the program warned of unstable basins at or beside the guest, and for Be, whose charges proved erratic. Moments are Hirshfeld's, and in a host that is otherwise no magnet a small one on the cell alone may be an artefact. atoms_near lists those within 3.6 Å of the guest, by their x, y and z from it in Å. band is at the one k-point, and gives each image's distance of the guest from its start in Å, and its energy in eV. Of the other bands, an unfinished one was usually stopped as too high, so its top is no saddle, and one to no well ends under 0.05 eV below its top. band's_warnings are the program's own codes. estimated_change_at_a_relaxed_volume_eV comes from the pressures and the bulk modulus, and isn't included in any value.", "lab_check": "This missed its check. It rests on three loose measurements of Cu's activation energy, with a mark of 25% on average. The last probably includes the energy of solution, and our mean top over the element is 58% under it. We found no value that we could use for amorphous Ta–N, Ta–Si–N, Ti–Si–N, W–N or a carbide. In 32 scored cases in metallic glasses the same barrier was on average 53% off, and too low in all. So these single hops' barriers and rates shouldn't be taken for those of long-range diffusion. No solution energy was checked.", "known_errors": "Sites differ, so in nitrides and carbides a case's mean solution energy has a standard error of about 0.24 eV (34% of its typical size), and its mean barrier one of 0.23 eV (18%). In other hosts those are 0.16 eV (26%) and 0.18 eV (16%). A missed path leaves a barrier too high, and a missed site leaves a solution energy too high and usually its barrier too low. A settling of the glass that no run exposed counts as binding, and leaves a solution energy too low. The later rounds of the search lowered the first round's top by over 0.1 eV in 161 of 791 voids. In 5% of hops the motion across the top is chiefly the host's, so the barrier of the guest's own step may differ. In 15 cases, a search twice as hard from another seed moved 90 solution energies by a mean of 0.24 eV (31% of their mean size): 22 down and 14 up by over 0.1 eV, and at worst by 2.0. It moved 88 barriers by a mean of 0.29 eV (22% of their mean size): 22 down and 24 up by over 0.1 eV, and at worst by 2.5. It moved those 15 cases' mean barriers by a mean of 0.16 eV (12% of their mean size). Going from the one k-point to the mesh moved 1309 barriers of voids and vacancies by a mean of 0.05 eV (5% of their mean size), and a 3×3×3 mesh then moved 16 voids' barriers by a mean of 0.02 eV (1% of their mean size). VASP's r²SCAN, on the same structures, differed from 23 barriers by a mean of 0.005 eV (0.5% of their mean size). The test of a top's order left 13 voids' barriers unchanged, 12 of them in metallic glasses. Three more, in trial cells of nitrides, gave no comparison, as the repeat found a lower start. No larger cell was tried.", "the_host": {"cells": "3 periodic cells with no surface, chosen from four or five for a low energy and no strong Bragg peak, though so small a cell can be partly ordered or demixed. Learned potentials quenched them from the melt (NEP89, under 1 GPa, at about 500 K/ps; PET-MAD-S 1.6 at about 200 K/ps), with springs to keep hot anions from pairing. The learned PET-MAD-S 1.6 annealed each briefly and kept whichever of 320 or more local disturbances, swaps of unlike atoms among them, lowered it, and r²SCAN relaxed it to about zero stress. Such a glass can still settle further, and a deposited film can be more porous, less pure or crystalline.", "atoms_in_a_cell": {"N": 56, "Si": 16, "Ta": 40}, "in_r²SCAN_without_spin": {"density_g_cm3": 10.23, "one_cell's_rough_bulk_modulus_GPa": 190, "states_at_the_Fermi_level_per_eV_and_atom": 0.2}}, "over_the_voids": {"solution_energy_eV": {"count": 6, "mean": {"r²SCAN": 0.93, "PBEsol": 0.53, "RPBE": 1.08}, "r²SCAN's_range": [0.33, 1.96], "r²SCAN's_standard_error": 0.25, "methods'_agreement_beyond_0.05_eV": {"on_each_member's_sign": {"agree": 5, "disagree": 1}, "on_each_pair's_order": {"agree": 14, "disagree": 0, "too_close_to_tell": 1}}}, "barrier_eV": {"count": 6, "mean": {"r²SCAN": 1.3, "PBEsol": 1.31, "RPBE": 1.15}, "r²SCAN's_range": [0.59, 2.16], "r²SCAN's_standard_error": 0.24, "methods'_agreement_beyond_0.05_eV": {"on_each_member's_sign": {"agree": 6, "disagree": 0}, "on_each_pair's_order": {"agree": 14, "disagree": 0, "too_close_to_tell": 1}}}, "top_over_the_element_eV": {"count": 6, "mean": {"r²SCAN": 2.24, "PBEsol": 1.84, "RPBE": 2.23}, "r²SCAN's_range": [1.62, 2.69], "r²SCAN's_standard_error": 0.18, "methods'_agreement_beyond_0.05_eV": {"on_each_member's_sign": {"agree": 6, "disagree": 0}, "on_each_pair's_order": {"agree": 11, "disagree": 3, "too_close_to_tell": 1}}}}, "voids": [{"cell": 1, "doubts": ["Some of these results are doubtful; see the notes after them."], "solution_energy_eV": {"r²SCAN": 1.17, "PBEsol": 0.74, "RPBE": 1.4}, "barrier_eV": {"r²SCAN": 0.59, "PBEsol": 0.72, "RPBE": 0.42}, "top_over_the_element_eV": {"r²SCAN": 1.76, "PBEsol": 1.45, "RPBE": 1.82}, "end_over_start_eV": {"r²SCAN": 0.2, "PBEsol": 0.15, "RPBE": 0.0}, "log10_of_the_hop's_rate_per_s": {"100 °C": {"r²SCAN": 4.9, "PBEsol": 3.2, "RPBE": 7.2, "spread": 4.0}, "400 °C": {"r²SCAN": 8.7, "PBEsol": 7.8, "RPBE": 10.0, "spread": 2.2}}, "host_settled_by_eV": {"r²SCAN": 0.54}, "in_r²SCAN": {"start's_distance_from_the_void_Å": 1.9, "at_the_start": {"neighbours": {"N": {"count": 4, "shortest_Å": 1.92, "mean_Å": 2.04}, "Ta": {"count": 1, "shortest_Å": 2.63, "mean_Å": 2.63}}, "charge_e": 1.56, "volume_Å³": 10.3, "moment_μB": 0.0}, "host_atoms_displaced_over_1_Å_at_the_start": {"N": 2}, "rise_in_the_cell's_pressure_on_insertion_GPa": 0.37, "estimated_change_at_a_relaxed_volume_eV": {"solution_energy": 0.01, "barrier": -0.01}, "at_the_top": {"neighbours": {"N": {"count": 3, "shortest_Å": 1.94, "mean_Å": 2.05}, "Si": {"count": 1, "shortest_Å": 2.62, "mean_Å": 2.62}, "Ta": {"count": 2, "shortest_Å": 3.01, "mean_Å": 3.04}}, "charge_e": 1.16, "volume_Å³": 12.6, "moment_μB": 0.0, "atoms_near": "N 0.84 -1.28 -1.20; N 0.28 1.75 1.01; N -0.47 -1.13 1.80; Si -2.10 -0.84 1.33; N -2.42 0.82 1.05; Si -1.38 2.15 1.38; N -1.71 0.07 -2.42; Si 1.80 -0.33 -2.36; Ta -2.34 1.48 -1.18; Ta 1.85 1.05 2.21; N -2.66 -1.52 -0.20; N 3.04 0.06 1.00; Si 1.49 -2.80 -0.61; N 0.93 1.09 -2.98; Ta -1.57 -1.86 -2.42"}, "moving_most_across_the_top": "the guest", "at_the_end": {"neighbours": {"N": {"count": 2, "shortest_Å": 2.04, "mean_Å": 2.17}, "Ta": {"count": 3, "shortest_Å": 2.63, "mean_Å": 2.7}}, "charge_e": 0.55, "volume_Å³": 14.3, "moment_μB": 0.0}, "jump_Å": 2.3, "neighbours_left_behind": 4, "other_atoms_that_moved_over_1_Å": [], "band": [[0.0, 0.0], [0.4, 0.22], [0.9, 0.59], [1.3, 0.53], [1.8, 0.33], [2.1, 0.28], [2.3, 0.27]], "band's_warnings": ["neb_end_point"], "other_bands'_tops_eV": ["2.65 (unfinished)", "2.74 (unfinished)", "2.93 (unfinished)", "3.16 (unfinished)", "3.48 (unfinished)"], "moved_with_spin": false, "rise_in_the_cell's_pressure_from_start_to_top_GPa": 0.95}, "notes_on_the_results": {"doubts": ["The host settled by 0.5 eV around this guest, so its cell is no longer quite the one that other guests met."]}}, {"cell": 1, "doubts": ["Some of these results are doubtful; see the notes after them."], "barrier_eV": {"r²SCAN": 1.46, "PBEsol": 1.38, "RPBE": 1.51}, "end_over_start_eV": {"r²SCAN": 0.44, "PBEsol": 0.56, "RPBE": 0.4}, "log10_of_the_hop's_rate_per_s": {"100 °C": {"r²SCAN": -6.8, "PBEsol": -5.7, "RPBE": -7.5, "spread": 1.8}, "400 °C": {"r²SCAN": 2.2, "PBEsol": 2.8, "RPBE": 1.8, "spread": 1.0}}, "host_settled_by_eV": {"r²SCAN": 0.67}, "in_r²SCAN": {"start's_distance_from_the_void_Å": 0.9, "at_the_start": {"neighbours": {"N": {"count": 1, "shortest_Å": 1.96, "mean_Å": 1.96}, "Si": {"count": 1, "shortest_Å": 2.6, "mean_Å": 2.6}, "Ta": {"count": 5, "shortest_Å": 2.68, "mean_Å": 2.87}}, "charge_e": 0.27, "volume_Å³": 15.3, "moment_μB": 0.0}, "host_atoms_displaced_over_1_Å_at_the_start": {"N": 1}, "rise_in_the_cell's_pressure_on_insertion_GPa": 1.4, "estimated_change_at_a_relaxed_volume_eV": {"solution_energy": 0.04, "barrier": 0.0}, "at_the_top": {"neighbours": {"N": {"count": 4, "shortest_Å": 1.88, "mean_Å": 2.04}, "Si": {"count": 1, "shortest_Å": 2.65, "mean_Å": 2.65}, "Ta": {"count": 4, "shortest_Å": 2.78, "mean_Å": 2.93}}, "charge_e": 1.52, "volume_Å³": 9.8, "moment_μB": 0.0, "atoms_near": "N 0.12 0.61 -1.77; N 0.56 -0.85 1.63; N -0.31 -1.89 -0.84; N 1.40 1.64 0.77; Si 1.58 0.51 2.06; N 2.47 -0.73 -0.89; N -2.13 1.70 0.48; Ta -1.49 -0.87 -2.18; Ta 2.18 1.29 -1.28; Ta -0.49 -2.70 1.15; Si -0.20 2.33 -1.98; Ta -1.05 -0.14 2.94; N -2.17 -1.53 1.84; N -3.03 -0.05 -1.30; Ta 1.92 -2.69 -0.70"}, "moving_most_across_the_top": "the guest", "at_the_end": {"neighbours": {"N": {"count": 4, "shortest_Å": 1.91, "mean_Å": 1.99}, "Ta": {"count": 4, "shortest_Å": 2.67, "mean_Å": 2.81}}, "charge_e": 1.32, "volume_Å³": 9.6, "moment_μB": 0.0}, "jump_Å": 2.99, "neighbours_left_behind": 6, "other_atoms_that_moved_over_1_Å": [], "band": [[0.0, 0.0], [0.3, 0.55], [0.3, 0.43], [0.6, 0.65], [1.5, 1.44], [2.3, 0.97], [2.8, 0.79], [3.0, 0.49]], "other_bands'_tops_eV": ["1.48", "1.57 (unfinished)", "2.14 (unfinished)", "2.14 (unfinished)", "2.17 (unfinished)", "2.20 (unfinished)"], "proposed_paths_that_gave_no_band": 1, "moved_with_spin": false, "rise_in_the_cell's_pressure_from_start_to_top_GPa": -0.17}, "notes_on_the_results": {"doubts": ["The host settled by 0.7 eV around this guest, so its cell is no longer quite the one that other guests met."]}}, {"cell": 2, "doubts": ["Some of these results are doubtful; see the notes after them."], "solution_energy_eV": {"r²SCAN": 0.41, "PBEsol": 0.08, "RPBE": 0.62}, "barrier_eV": {"r²SCAN": 1.21, "PBEsol": 1.23, "RPBE": 1.05}, "top_over_the_element_eV": {"r²SCAN": 1.62, "PBEsol": 1.31, "RPBE": 1.67}, "end_over_start_eV": {"r²SCAN": 0.93, "PBEsol": 1.11, "RPBE": 0.81}, "log10_of_the_hop's_rate_per_s": {"100 °C": {"r²SCAN": -3.4, "PBEsol": -3.7, "RPBE": -1.3, "spread": 2.4}, "400 °C": {"r²SCAN": 4.1, "PBEsol": 4.0, "RPBE": 5.3, "spread": 1.3}}, "host_settled_by_eV": {"r²SCAN": 0.52}, "in_r²SCAN": {"start's_distance_from_the_void_Å": 0.3, "at_the_start": {"neighbours": {"N": {"count": 2, "shortest_Å": 1.98, "mean_Å": 2.06}, "Si": {"count": 1, "shortest_Å": 2.67, "mean_Å": 2.67}, "Ta": {"count": 5, "shortest_Å": 2.86, "mean_Å": 3.0}}, "charge_e": 0.73, "volume_Å³": 13.8, "moment_μB": 0.0}, "host_atoms_displaced_over_1_Å_at_the_start": {"Si": 1}, "rise_in_the_cell's_pressure_on_insertion_GPa": 0.56, "estimated_change_at_a_relaxed_volume_eV": {"solution_energy": 0.0, "barrier": -0.03}, "at_the_top": {"neighbours": {"N": {"count": 2, "shortest_Å": 1.92, "mean_Å": 2.11}, "Si": {"count": 2, "shortest_Å": 2.3, "mean_Å": 2.38}, "Ta": {"count": 5, "shortest_Å": 2.75, "mean_Å": 2.92}}, "charge_e": 0.3, "volume_Å³": 15.2, "moment_μB": 0.0, "atoms_near": "N -0.15 0.90 1.68; Si -0.24 -0.43 -2.24; N -0.38 -1.80 1.38; Si 1.98 0.95 -1.11; Ta 1.41 -2.37 0.07; Ta 1.24 -0.71 2.44; Ta -1.62 -0.48 2.31; Ta 1.43 2.24 1.26; N 0.71 2.93 -0.58; N 2.81 -0.59 -1.19; N -3.00 -0.12 0.90; N -1.88 -1.07 -2.29; Ta -0.02 2.10 -2.46"}, "moving_most_across_the_top": "Ta, 2.8 Å from the guest", "at_the_end": {"neighbours": {"N": {"count": 2, "shortest_Å": 1.99, "mean_Å": 2.09}, "Si": {"count": 2, "shortest_Å": 2.31, "mean_Å": 2.38}, "Ta": {"count": 4, "shortest_Å": 2.65, "mean_Å": 2.83}}, "charge_e": 0.25, "volume_Å³": 15.2, "moment_μB": 0.0}, "jump_Å": 2.07, "neighbours_left_behind": 4, "other_atoms_that_moved_over_1_Å": ["Ta 1.2"], "band": [[0.0, 0.0], [0.1, 0.1], [0.4, 0.36], [0.9, 0.66], [1.3, 1.0], [1.7, 1.17], [1.9, 1.0], [2.1, 0.89]], "other_bands'_tops_eV": ["1.17", "1.17", "3.62", "3.06 (unfinished)"], "proposed_paths_that_gave_no_band": 1, "moved_with_spin": false, "rise_in_the_cell's_pressure_from_start_to_top_GPa": 1.03}, "notes_on_the_results": {"doubts": ["The host settled by 0.5 eV around this guest, so its cell is no longer quite the one that other guests met."]}}, {"cell": 2, "solution_energy_eV": {"r²SCAN": 1.96, "PBEsol": 1.32, "RPBE": 1.97}, "barrier_eV": {"r²SCAN": 0.74, "RPBE": 0.56}, "top_over_the_element_eV": {"r²SCAN": 2.69, "PBEsol": 2.09, "RPBE": 2.53}, "end_over_start_eV": {"r²SCAN": 0.65, "PBEsol": 0.88, "RPBE": 0.59}, "log10_of_the_hop's_rate_per_s": {"100 °C": {"r²SCAN": 2.9, "PBEsol": 2.5, "RPBE": 5.3, "spread": 2.8}, "400 °C": {"r²SCAN": 7.6, "PBEsol": 7.4, "RPBE": 9.0, "spread": 1.6}}, "in_r²SCAN": {"start's_distance_from_the_void_Å": 0.6, "at_the_start": {"neighbours": {"N": {"count": 3, "shortest_Å": 2.12, "mean_Å": 2.14}, "Ta": {"count": 7, "shortest_Å": 2.7, "mean_Å": 3.02}}, "charge_e": 0.74, "volume_Å³": 12.4, "moment_μB": 0.0, "atoms_near": "N 1.33 1.64 0.21; N 0.41 0.27 2.10; N 1.21 -1.72 0.47; Ta 2.39 0.13 1.25; N 1.06 -0.96 -2.32; Ta -2.53 -1.00 -0.36; N -1.20 2.23 -1.15; Ta -1.66 -0.05 2.32; N -1.22 -2.19 -1.39; N -1.63 -1.96 1.49; Si -0.59 -1.19 -2.69; N -1.73 1.98 1.66; Ta 0.94 2.49 -1.65; Ta -0.37 -3.10 0.28; N -2.03 -0.15 -2.48; Si -2.42 2.13 0.09; Ta 0.28 2.53 2.00; Ta 2.24 -2.12 -1.25; Si -1.61 1.53 -2.69; Si 3.31 0.33 -1.37; N 0.01 1.54 -3.25"}, "host_atoms_displaced_over_1_Å_at_the_start": {}, "rise_in_the_cell's_pressure_on_insertion_GPa": 0.59, "estimated_change_at_a_relaxed_volume_eV": {"solution_energy": -0.01, "barrier": -0.09}, "at_the_top": {"neighbours": {"N": {"count": 2, "shortest_Å": 1.84, "mean_Å": 2.05}, "Si": {"count": 1, "shortest_Å": 2.41, "mean_Å": 2.41}, "Ta": {"count": 4, "shortest_Å": 2.62, "mean_Å": 2.77}}, "charge_e": 0.59, "volume_Å³": 13.3, "moment_μB": 0.0, "cell's_moment_μB": 0.7, "atoms_near": "N -0.58 -1.16 -1.31; N 0.79 1.58 -1.42; Si 2.35 -0.19 0.52; N -0.34 -1.78 1.60; Ta 0.54 0.39 2.54; Ta -0.69 2.52 -0.36; N -0.02 2.13 1.70; Ta 0.55 -2.72 -0.06; Si -2.28 -1.23 -1.52; N -1.68 1.50 -2.03; Ta -0.46 0.40 -3.00; N 2.93 1.47 0.69; N 2.52 -0.56 2.27; N -2.83 -2.08 -0.08; N -1.30 0.35 3.26; N 1.52 -0.82 -3.10; N -2.81 2.18 0.15"}, "moving_most_across_the_top": "the guest", "at_the_end": {"neighbours": {"N": {"count": 2, "shortest_Å": 1.85, "mean_Å": 1.92}, "Si": {"count": 1, "shortest_Å": 2.3, "mean_Å": 2.3}, "Ta": {"count": 6, "shortest_Å": 2.72, "mean_Å": 2.93}}, "charge_e": 0.58, "volume_Å³": 12.7, "moment_μB": 0.0, "cell's_moment_μB": 0.7}, "jump_Å": 2.6, "neighbours_left_behind": 7, "other_atoms_that_moved_over_1_Å": ["Si 1.3"], "band": [[0.0, 0.0], [0.2, -0.04], [0.6, 0.0], [1.0, 0.17], [1.2, 0.7], [1.5, 0.65], [2.1, 0.74], [2.6, 0.68]], "band's_warnings": ["neb_end_point"], "other_bands'_tops_eV": ["0.76", "1.46 (unfinished)", "2.24 (unfinished)"], "moved_with_spin": false, "rise_in_the_cell's_pressure_from_start_to_top_GPa": 1.43}}, {"cell": 3, "solution_energy_eV": {"r²SCAN": 0.33, "PBEsol": -0.14, "RPBE": 0.49}, "barrier_eV": {"r²SCAN": 2.16, "PBEsol": 2.32, "RPBE": 1.84}, "top_over_the_element_eV": {"r²SCAN": 2.5, "PBEsol": 2.17, "RPBE": 2.33}, "end_over_start_eV": {"r²SCAN": 1.07, "PBEsol": 1.32, "RPBE": 0.91}, "log10_of_the_hop's_rate_per_s": {"100 °C": {"r²SCAN": -16.3, "PBEsol": -18.4, "RPBE": -11.9, "spread": 6.5}, "400 °C": {"r²SCAN": -3.0, "PBEsol": -4.2, "RPBE": -0.6, "spread": 3.6}}, "in_r²SCAN": {"start's_distance_from_the_void_Å": 0.6, "at_the_start": {"neighbours": {"N": {"count": 2, "shortest_Å": 1.95, "mean_Å": 2.03}, "Si": {"count": 1, "shortest_Å": 2.48, "mean_Å": 2.48}, "Ta": {"count": 4, "shortest_Å": 2.74, "mean_Å": 2.94}}, "charge_e": 0.58, "volume_Å³": 14.0, "moment_μB": 0.0, "cell's_moment_μB": 0.5}, "host_atoms_displaced_over_1_Å_at_the_start": {"Ta": 1}, "rise_in_the_cell's_pressure_on_insertion_GPa": -0.43, "estimated_change_at_a_relaxed_volume_eV": {"solution_energy": 0.0, "barrier": -0.06}, "at_the_top": {"neighbours": {"Si": {"count": 2, "shortest_Å": 2.27, "mean_Å": 2.3}, "Ta": {"count": 3, "shortest_Å": 2.6, "mean_Å": 2.97}}, "charge_e": -0.05, "volume_Å³": 17.4, "moment_μB": 0.0}, "moving_most_across_the_top": "the guest", "at_the_end": {"neighbours": {"N": {"count": 1, "shortest_Å": 2.0, "mean_Å": 2.0}, "Si": {"count": 2, "shortest_Å": 2.33, "mean_Å": 2.39}, "Ta": {"count": 5, "shortest_Å": 2.58, "mean_Å": 2.83}}, "charge_e": 0.03, "volume_Å³": 15.5, "moment_μB": 0.0}, "jump_Å": 2.76, "neighbours_left_behind": 6, "other_atoms_that_moved_over_1_Å": ["N 1.1"], "band": [[0.0, 0.0], [0.0, 0.12], [0.5, 0.51], [1.1, 1.0], [1.4, 1.61], [2.0, 2.13], [2.6, 1.87], [2.7, 1.88], [2.7, 1.91], [2.7, 1.6], [2.8, 1.15]], "other_bands'_tops_eV": ["3.67"], "proposed_paths_that_gave_no_band": 1, "moved_with_spin": false, "rise_in_the_cell's_pressure_from_start_to_top_GPa": 1.98}}, {"cell": 3, "solution_energy_eV": {"r²SCAN": 0.67, "PBEsol": 0.39, "RPBE": 0.87}, "barrier_eV": {"r²SCAN": 1.67, "PBEsol": 1.46, "RPBE": 1.55}, "top_over_the_element_eV": {"r²SCAN": 2.34, "PBEsol": 1.84, "RPBE": 2.41}, "end_over_start_eV": {"r²SCAN": 1.07, "PBEsol": 0.91, "RPBE": 0.97}, "log10_of_the_hop's_rate_per_s": {"100 °C": {"r²SCAN": -9.7, "PBEsol": -6.8, "RPBE": -8.0, "spread": 2.9}, "400 °C": {"r²SCAN": 0.6, "PBEsol": 2.2, "RPBE": 1.6, "spread": 1.6}}, "in_r²SCAN": {"start's_distance_from_the_void_Å": 2.0, "at_the_start": {"neighbours": {"N": {"count": 3, "shortest_Å": 1.89, "mean_Å": 1.96}, "Si": {"count": 2, "shortest_Å": 2.55, "mean_Å": 2.55}, "Ta": {"count": 3, "shortest_Å": 2.71, "mean_Å": 2.87}}, "charge_e": 1.1, "volume_Å³": 11.1, "moment_μB": 0.0, "atoms_near": "N -0.11 -1.06 -1.55; N 0.76 -1.19 1.37; N -1.65 0.00 1.16; Si -0.57 -0.70 2.38; Si 0.79 2.37 -0.54; Ta -0.19 1.03 -2.50; Ta -1.92 2.07 -0.24; N -2.27 0.66 -1.82; N 2.42 1.71 0.36; Ta 1.69 -2.53 0.24; Si -2.76 -1.34 0.93; N -1.84 -2.74 0.68; N -0.18 0.71 3.33; Ta -2.04 -1.38 -2.40; N 3.34 -1.02 0.76; Ta 1.48 2.38 2.25"}, "host_atoms_displaced_over_1_Å_at_the_start": {}, "rise_in_the_cell's_pressure_on_insertion_GPa": 1.02, "estimated_change_at_a_relaxed_volume_eV": {"solution_energy": -0.03, "barrier": 0.0}, "at_the_top": {"neighbours": {"N": {"count": 4, "shortest_Å": 1.81, "mean_Å": 1.93}, "Si": {"count": 2, "shortest_Å": 2.49, "mean_Å": 2.5}, "Ta": {"count": 2, "shortest_Å": 2.7, "mean_Å": 2.83}}, "charge_e": 1.55, "volume_Å³": 8.8, "moment_μB": 0.0, "atoms_near": "N 0.37 0.48 -1.71; N -1.28 -1.33 0.58; N 1.28 -0.01 1.47; N -1.11 1.29 1.11; Si -0.04 0.71 2.39; Si -2.31 0.01 0.98; Ta 2.37 -1.26 0.31; Ta -1.59 0.04 -2.50; Si -1.28 -2.45 -1.41; Si 0.64 -3.16 -0.15; N -3.23 0.08 -0.48; N -1.79 2.09 -1.78; N -0.84 -0.59 3.23; Ta -0.61 -2.58 2.11; Ta 1.48 -0.46 -3.09; N 2.90 -0.98 -1.64; Ta 0.31 2.45 -2.48"}, "moving_most_across_the_top": "Si, 3.1 Å from the guest", "at_the_end": {"neighbours": {"N": {"count": 2, "shortest_Å": 1.83, "mean_Å": 1.88}, "Si": {"count": 2, "shortest_Å": 2.37, "mean_Å": 2.4}, "Ta": {"count": 4, "shortest_Å": 2.65, "mean_Å": 2.89}}, "charge_e": 0.87, "volume_Å³": 11.0, "moment_μB": 0.0}, "jump_Å": 2.67, "neighbours_left_behind": 6, "other_atoms_that_moved_over_1_Å": ["Si 1.2"], "band": [[0.0, 0.0], [0.4, 0.38], [0.9, 1.05], [1.4, 1.18], [1.5, 1.63], [1.9, 1.5], [2.3, 1.17], [2.7, 1.08]], "band's_warnings": ["neb_end_point"], "other_bands'_tops_eV": ["1.93 (unfinished)", "2.00 (unfinished)"], "moved_with_spin": false, "rise_in_the_cell's_pressure_from_start_to_top_GPa": 0.08}}], "run_times": ["a search for paths on the learned potential PET-MAD-S 1.6 (113 atoms): 4,016 s on 16 vCPUs (AMD EPYC).", "r²SCAN relaxations and elastic bands in our DFT code, for a guest in a void, 17 runs (113 atoms): 46 to 183 s each on one H100.", "searches for saddles and their ends with a learned potential, and not DFT, 9 runs (113 atoms): 36 to 165 s each on one shared H100.", "a search for paths on the learned potential PET-MAD-S 1.6, 3 runs (113 atoms): 1,480 to 2,464 s each on 4 vCPUs (AMD EPYC, Intel Xeon).", "searches for lower electronic states, and single points in r²SCAN, PBEsol and RPBE, in our DFT code, 10 runs (112 to 113 atoms): 39 to 151 s each on one H100.", "r²SCAN relaxation of an element's crystal in our DFT code (4 atoms): 23 s on 8 vCPUs (AMD EPYC).", "PBEsol relaxation of an element's crystal in our DFT code (4 atoms): 18 s on 8 vCPUs (AMD EPYC).", "RPBE relaxation of an element's crystal in our DFT code (4 atoms): 18 s on 8 vCPUs (AMD EPYC).", "searches for lower electronic states, and single points in r²SCAN, PBEsol and RPBE, in our DFT code, 2 runs (112 atoms): 42 to 57 s each on one H200."]}